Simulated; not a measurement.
{"formula": "SmCoSb2", "space_group": "P4/nmm", "property": "phonon-limited electrical resistivity", "method": {"name": "Harmonic phonons and their coupling to each spin's electrons by linear response in PBEsol, without spin–orbit coupling, and then the Boltzmann equation with the spins held in the ground state's order, whose result our own script scales to the converged plasma energies", "program": "our DFT code", "known_error": "It leaves out magnons and disorder of the spins, and in our tests it gave 0.24 to 0.79 times the measured resistivities of seven magnets that are ordered at 300 K, and Fe's current a polarisation of 21%, against 77% measured in a film (arXiv:2412.20531), but no crystal in those tests has 4f moments."}, "notes": ["The mesh of phonons stands for a supercell 11 Å wide.", "The resistivity that is given without an axis is the inverse of the conductivity's mean over directions, any mean free path is a mean too, and each plasma energy a root mean square.", "Magnons and disorder of the spins are left out. They add to the resistivity and mix the two spins' currents, the more so the nearer the ordering temperature is, which isn't calculated here. The 4f electrons of Sm are held in the core, so their moments neither scatter the carriers here nor count in telling which spin is the majority.", "A magnet's phonons are interpolated plainly, with no correction from the mesh for the Fermi surface, which can put λ a fifth or more off.", "These numbers are for spins that are held in order, which can itself make directions differ. If the real crystal orders only below 300 K, or not at all, then at 300 K its current isn't polarised, and any disordered moments may scatter more than the phonons do.", "It's in PBEsol since we don't run r²SCAN's linear response on magnets.", "The remaining notes are on the crystal's structure and ground state.", "Sm is calculated as trivalent, with its 4f electrons held in the core, so their moment and levels are left out. Its PAW file is pslibrary's, regenerated with an added f projector that was set by agreement with VASP.", "r²SCAN puts the magnetic metals Cr, Fe and Co too low in energy beside many of their compounds, so one that has been made can seem unstable, most of all where that element is among its competing phases.", "The ground state's values with spin–orbit coupling are our DFT code's without it, plus the changes that VASP finds in r²SCAN, since our DFT code can't add it with our PAW files that hold 4f electrons in the core.", "r²SCAN can give a metal moments that are too large, or that the real one lacks, and can choose the wrong order."], "caution": "Some of these results are doubtful; see the notes after them.", "values": {"resistivity_300K_microohm_cm": 39, "principal_resistivity_300K_microohm_cm": [28, 37, 73], "current_weighted_mean_free_path_300K_nm": 6.8, "size_of_the_currents_spin_polarisation_percent": 0, "carriers_by_spin": {"each": {"plasma_energy_eV": 2.3, "states_at_fermi_level_per_eV_per_atom": 0.26, "electron_phonon_coupling_lambda": 0.34, "transport_electron_phonon_coupling": 0.36}}}, "structure": {"origin_choice": 2, "cell": {"a": 4.362, "c": 9.681}, "sites": [["Sm", "2c", 0.25, 0.25, 0.2388], ["Co", "2a", 0.75, 0.25, 0], ["Sb", "2b", 0.75, 0.25, 0.5], ["Sb", "2c", 0.25, 0.25, 0.8643]], "relaxed_in": "r²SCAN", "starting_structure": "a calculated one from the Materials Project"}, "ground_state": {"method": "r²SCAN", "program": "our DFT code", "energy_above_hull_meV_per_atom": 88, "magnetic_order_without_4f_moments": "antiferromagnetic"}, "notes_on_the_results": {"notes": ["The values aren't for the structure given, but for the one to which it relaxes again in PBEsol, where its volume is 4.7% smaller. The moments within its atoms' spheres are 40% below the ground state's.", "The two spins conduct alike along every direction, so the current isn't polarised.", "Any mean free path isn't scaled to the converged plasma energies, and its convergence wasn't checked. With an eighth of the points on the mesh for the Fermi surface, the resistivity differs by up to 11%. For any spin that carries much of the current, the full mesh's density of states is within 3% of the converged one. The phonons' own mesh wasn't refined. At q = (0, 0, 0.5), q = (0.12, −0.12, 0), q = (0.12, −0.12, 0.5), q = (0.25, 0.25, 0), q = (0.38, 0.13, 0) and q = (0.38, 0.13, 0.5) in the reciprocal axes of the cell that is given, where a distortion would double the magnetic cell, the phonons are merely interpolated, so an instability there could be missed.", "The remaining notes are on the crystal's structure and ground state.", "In its magnetic order, a distortion strains the crystal by up to 0.2% and shifts atoms by up to 0.04 Å, which is averaged out in the structure that is given."]}, "run_times": {"this_property": ["Our DFT code, PBEsol single point (32 atoms, 12 k-points, spin-polarised): 47 s on 4 vCPUs (Intel Xeon).", "Our DFT code, PBEsol single point (32 atoms, 120 k-points, spin-polarised): 2.0 min on 16 vCPUs (Intel Xeon).", "Our DFT code, PBEsol relaxation, 2 runs (32 atoms, spin-polarised): 6.1 min (48 k-points, 6 steps) and 6.5 min (120 k-points, 4 steps) on 16 vCPUs (Intel Xeon).", "Our DFT code, PBEsol DFPT electron–phonon coupling with its ground state and Boltzmann resistivity (32 atoms, 54 k-points, 2-point q-mesh, 1,024-point fine k- and q-mesh, spin-polarised): 15 h on 60 vCPUs (Intel Xeon).", "Together these used 922 vCPU-hours."]}}